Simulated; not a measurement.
{"formula": "Na3Y2ScS6", "space_group": "C2/m", "property": "Bader charges", "method": {"name": "r²SCAN, with Bader's analysis of the density", "program": "our DFT code", "known_error": "In our tests on over 100 crystals, our DFT code's and VASP's mean charges of an element differed by 0.01 e in the median, and by about 0.3 e at most, in perchlorates, where our DFT code's match a calculation with all the electrons."}, "notes": ["A Bader charge is not an oxidation state: in a salt it's usually smaller, and in an alloy it also counts how the atoms share the space.", "Our own script averages the atoms' charges, and gives any maximum of the density on a bond between two like atoms of a non-metal or metalloid to those atoms.", "The remaining notes are on the crystal's structure and ground state.", "The gap in r²SCAN is typically 20 to 30% too narrow, by our tests."], "structure": {"cell": {"a": 6.766, "b": 11.721, "c": 6.98, "beta": 108.88}, "sites": [["Na", "2a", 0, 0, 0], ["Na", "4g", 0, 0.3329, 0], ["Y", "4h", 0, 0.1666, 0.5], ["Sc", "2d", 0, 0.5, 0.5], ["S", "4i", 0.2539, 0, 0.7236], ["S", "8j", 0.2355, 0.3394, 0.7249]], "relaxed_in": "r²SCAN", "starting_structure": "a calculated one from the Alexandria database"}, "values": {"mean_charges_e": {"Na": 0.87, "Y": 2.03, "Sc": 1.9, "S": -1.43}, "mean_basin_volumes_Å3": {"Na": 9.2, "Y": 14.2, "Sc": 10.3, "S": 32.6}}, "ground_state": {"method": "r²SCAN", "program": "our DFT code", "energy_above_hull_meV_per_atom": 8, "magnetic_order": "none"}, "run_times": {"this_property": ["Our DFT code, r²SCAN single point with Bader charges (12 atoms, 160 k-points): 36 s on 4 vCPUs (Intel Xeon)."]}}